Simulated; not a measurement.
{"formula": "MnCrO4", "space_group": "Cmcm", "property": "a calculation that gave no result", "of": {"calculation": "a fit to the energies of spin orders", "settings": {"transition": "Curie"}}, "method": {"name": "a fit to the energies of spin orders, for the crystal as relaxed in r²SCAN+U (U = 1.7 eV on Mn and 1 eV on Cr)", "program": "The DFT code for the ground state"}, "notes": ["The remaining notes are on the crystal's structure and ground state.", "A real form can lie above another if it is made at high pressure or temperature. DFT can also misrank two forms, as r²SCAN puts rutile above anatase, and hcp Co above bcc.", "In our tests on oxides, the gap in r²SCAN with a U missed measured ones by 0.5 eV on average, and was about as often too wide as too narrow.", "r²SCAN+U can choose the wrong magnetic order, or give one to a crystal that really has none."], "caution": "The crystal's structure or ground state is in some doubt; see the notes after the results.", "structure": {"cell": {"a": 5.571, "b": 8.365, "c": 6.518}, "sites": [["Mn", "4a", 0, 0, 0], ["Cr", "4c", 0, 0.3584, 0.25], ["O", "8f", 0, 0.2457, 0.0475], ["O", "8g", 0.2502, 0.4713, 0.25]], "relaxed_in": "r²SCAN+U (U = 1.7 eV on Mn and 1 eV on Cr)", "starting_structure": "a measured one from the Crystallography Open Database"}, "ground_state": {"method": "r²SCAN+U", "program": "dft", "energy_above_hull_meV_per_atom": 68, "magnetic_order": "ferromagnetic"}, "notes_on_the_results": {"notes": ["The calculation in r²SCAN+U (U = 1.7 eV on Mn and 1 eV on Cr) gave no ordering temperature. The couplings were to be fitted to the energies of collinear orders. 12 runs were made, in cells of up to 24 atoms, of which 10 are left out, for moments that changed their sizes or directions. The k-meshes have 72 to 144 points. That leaves too few to fix the couplings, so there are no values. Spins that turn over or change size with their order don't follow a Heisenberg model.", "The remaining notes are on the crystal's structure and ground state.", "Another structure of this formula, one built by analogy with a form of MnMoO₄, in space group P2/c, lies 22 meV per atom below the crystal.", "The gap depends on the magnetic order: on the k-points of the final runs in r²SCAN+U, an order with opposed spins at +1.7 meV per Mn has a gap about 0.9 eV wider than the given order's."]}, "run_times": {"this_calculation": ["r²SCAN+U single point, 4 runs (12 atoms, 144 k-points, spin-polarised): 14 to 32 s each on 4 vCPUs (AMD EPYC), summing to 87 s.", "r²SCAN+U single point, 8 runs (24 atoms, 72 k-points, spin-polarised): 13 to 45 s each on 16 vCPUs, summing to 3.2 min.", "Together these used 56 vCPU-minutes."]}}